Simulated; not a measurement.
{"formula": "CdCON2H4Cl2", "space_group": "P-1", "property": "spin–orbit splittings at the band edges", "method": {"name": "r²SCAN with spin–orbit coupling", "program": "dft", "known_error": "In our tests on 11 semiconductors with no atom heavier than tellurium, r²SCAN's split-off energies were typically 5% under the measured ones (in Carrier and Wei, arXiv:cond-mat/0403409), while its gaps are usually too narrow, and its spin splittings have had only one test against measurement (Sakano et al., arXiv:1205.3005)."}, "notes": ["The bands, and so the gap, were made self-consistent with spin–orbit coupling, with no atom moved.", "The crystal has an inversion, which with time reversal keeps every level twofold, so no band's spins are split.", "Coordinates of k are in the reciprocal axes of the conventional cell.", "The remaining notes are on the crystal's structure and ground state.", "The gap in r²SCAN+rVV10 is typically 20 to 30% too narrow, by our tests."], "values": {"r²SCAN_gap_without_the_coupling_eV": 4.33, "r²SCAN_gap_with_the_coupling_eV": 4.33, "valence_top_at": "zone-boundary point k = (0.5, 0, 0)", "conduction_bottom_at": "Γ", "valence_spin_splitting_meV": 0, "valence_spin_splitting_coefficient_α_eV_Å": 0, "conduction_spin_splitting_meV": 0, "conduction_spin_splitting_coefficient_α_eV_Å": 0}, "structure": {"cell": {"a": 3.739, "b": 8.072, "c": 9.648, "alpha": 76.63, "beta": 85.81, "gamma": 83.45}, "sites": [["Cd", "2i", 0.2633, 0.3823, 0.1828], ["C", "2i", 0.3221, 0.9713, 0.3135], ["O", "2i", 0.2145, 0.1228, 0.3245], ["N", "2i", 0.2288, 0.8386, 0.4151], ["N", "2i", 0.4802, 0.0613, 0.8011], ["H", "2i", 0.0828, 0.8579, 0.5041], ["H", "2i", 0.3343, 0.7182, 0.4134], ["H", "2i", 0.3727, 0.182, 0.801], ["H", "2i", 0.3698, 0.964, 0.8697], ["Cl", "2i", 0.19, 0.695, 0.9894], ["Cl", "2i", 0.2933, 0.5015, 0.6816]], "relaxed_in": "r²SCAN+rVV10", "starting_structure": "a measured one from the Crystallography Open Database"}, "ground_state": {"method": "r²SCAN+rVV10", "program": "dft", "energy_above_hull_meV_per_atom": 11, "magnetic_order": "none"}, "notes_on_the_results": {"notes": ["Without the coupling, neither edge is a threefold level that lies clear of the other bands, so no split-off energy is given."]}, "run_times": {"this_property": ["r²SCAN single point (22 atoms, 36 k-points): 17 s on 4 vCPUs (AMD EPYC).", "r²SCAN single point (22 atoms, 144 k-points): 12 s on 16 vCPUs (AMD EPYC).", "r²SCAN single point with band energies, 2 runs (22 atoms, 36 k-points): 7 s (bands at 29 k-points) and 14 s (bands at 131 k-points) on 16 vCPUs (AMD EPYC).", "r²SCAN+SOC single point with band energies (22 atoms, 36 k-points, with a search for the band edges over many further k-points): 14 s on 16 vCPUs (AMD EPYC).", "Together these used 14 vCPU-minutes."]}}